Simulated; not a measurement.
{"material": "amorphous Sn₀.₆Ta₀.₄O₂.₂ on GaN", "family": "amorphous insulators on GaN and silicon carbide", "design": {"channel": "GaN", "host": "Sn", "guest": "Ta", "share": 0.4, "nitrogen": 0}, "what": "one periodic stack of amorphous Sn₀.₆Ta₀.₄O₂.₂ and GaN(0001), with two interfaces", "formula": "Ga120Sn21Ta14H18N120O86", "method": "Quenched from the melt with the learned potential PET-MAD, and partly relaxed in r²SCAN with the channel's inner planes held. The barriers use this stack's line-up, HSE06 edges for the channel, and dielectric-dependent PBE0 edges for the vibrating glass. The channel is two mirrored halves, whose backs are capped with hydrogen and face each other across a gap.", "check_against_measurements": {"summary": "Barriers for holes were compared with 18 photoemission values from three groups, mostly of simple oxides on GaN. A change of insulator within one group's values was 0.63 eV off, against 1.03 eV for predicting no change, but among the metal oxides alone it was hardly better than predicting no change. Barriers for electrons failed the same check (1.6 eV off, no better than no change), and oxynitrides, the interface's own dipole and the other properties are unchecked.", "properties": {"barrier for holes": {"bar": "missed, with an error in a change of 0.63 eV, where 0.5 was allowed and predicting no change gives 1.03", "least_change_taken_as_resolved": "0.65 eV"}}, "failed": {"barrier for electrons": "an error in a change of 1.63 eV, against a bar of 0.50 and 1.60 for predicting no change"}}, "known_limit": "Against 12 measured cases on GaN and SiC, ten of this method's conduction edges were within about 0.8 eV, as often high as low. MgO's was about 3 eV too low, and that of an oxide of Al and Ti 1.5 eV too high. So a change in the barrier for electrons between insulators was no better than predicting none.", "caveats": ["By our own rule, a cell is partly crystallised if its cations' strongest Bragg peak is over half a perfect crystal's. Glassy ones have 0.15 to 0.4 of it, and some lie between.", "The hybrid's gaps of these glasses can miss those of real films by about 2 eV either way. Silica's is 9.9 eV against a measured 8.9 (Afanas'ev and Stesmans, 2000), and MgO's barriers on GaN are 2.3 eV for holes and 0.1 for electrons, against a measured 1.2 and 2.8 (Supardan and colleagues, 2019)."], "quench_ps": 13.8, "partly_crystallised": false, "strongest_bragg_peak_of_the_cations": 0.315, "barriers_ev": {"electrons": -0.008, "holes": 1.287}, "r2scan_gap_at_one_k_point_ev": 1.978, "largest_force_left_ev_angstrom": 0.08, "structure_from_learned_potential": {"lattice_angstrom": [[9.567, 5.524, 0.0], [-9.567, 5.524, 0.0], [0.0, 0.0, 47.308]], "sites_fractional": [["Ga", 0.0042, 0.5086, 0.591], ["Ga", 0.1703, 0.8387, 0.5934], ["Ga", 0.0001, 0.0049, 0.5941], ["Ga", 0.167, 0.3385, 0.5926], ["Ga", 0.3381, 0.6712, 0.5922], ["Ga", 0.3326, 0.1691, 0.5914], ["Ga", 0.5006, 0.504, 0.5942], ["Ga", 0.6694, 0.8362, 0.5922], ["Ga", 0.5002, 0.0014, 0.5924], ["Ga", 0.6677, 0.3338, 0.593], ["Ga", 0.8331, 0.6683, 0.5937], ["Ga", 0.8344, 0.1723, 0.5924], ["N", 0.1722, 0.6745, 0.5791], ["N", 0.3334, 0.0031, 0.5786], ["N", 0.1641, 0.1704, 0.5792], ["N", 0.3353, 0.5022, 0.5791], ["N", 0.5044, 0.8359, 0.5785], ["N", 0.501, 0.3371, 0.5802], ["N", 0.6677, 0.6684, 0.5796], ["N", 0.8352, 0.0045, 0.5797], ["N", 0.6675, 0.1685, 0.579], ["N", 0.8337, 0.5036, 0.5793], ["N", 0.9997, 0.8364, 0.5805], ["N", 0.0006, 0.339, 0.5789], ["Ga", 0.1679, 0.6682, 0.5381], ["Ga", 0.3332, 0.9999, 0.538], ["Ga", 0.1657, 0.1669, 0.5382], ["Ga", 0.3339, 0.5002, 0.5383], ["Ga", 0.5007, 0.8337, 0.538], ["Ga", 0.5003, 0.3342, 0.5386], ["Ga", 0.6666, 0.6666, 0.5385], ["Ga", 0.8338, 0.0005, 0.5384], ["Ga", 0.6667, 0.1667, 0.5382], ["Ga", 0.833, 0.5005, 0.5382], ["Ga", 0.9998, 0.8337, 0.5389], ["Ga", 0.0002, 0.3338, 0.538], ["N", 0.0, 0.5, 0.5247], ["N", 0.1667, 0.8333, 0.5247], ["N", 0.0, 0.0, 0.5247], ["N", 0.1667, 0.3333, 0.5247], ["N", 0.3333, 0.6667, 0.5247], ["N", 0.3333, 0.1667, 0.5247], ["N", 0.5, 0.5, 0.5247], ["N", 0.6667, 0.8333, 0.5247], ["N", 0.5, 0.0, 0.5247], ["N", 0.6667, 0.3333, 0.5247], ["N", 0.8333, 0.6667, 0.5247], ["N", 0.8333, 0.1667, 0.5247], ["Ga", 0.0, 0.5, 0.4833], ["Ga", 0.1667, 0.8333, 0.4833], ["Ga", 0.0, 0.0, 0.4833], ["Ga", 0.1667, 0.3333, 0.4833], ["Ga", 0.3333, 0.6667, 0.4833], ["Ga", 0.3333, 0.1667, 0.4833], ["Ga", 0.5, 0.5, 0.4833], ["Ga", 0.6667, 0.8333, 0.4833], ["Ga", 0.5, 0.0, 0.4833], ["Ga", 0.6667, 0.3333, 0.4833], ["Ga", 0.8333, 0.6667, 0.4833], ["Ga", 0.8333, 0.1667, 0.4833], ["N", 0.1667, 0.6667, 0.4698], ["N", 0.3333, 1.0, 0.4698], ["N", 0.1667, 0.1667, 0.4698], ["N", 0.3333, 0.5, 0.4698], ["N", 0.5, 0.8333, 0.4698], ["N", 0.5, 0.3333, 0.4698], ["N", 0.6667, 0.6667, 0.4698], ["N", 0.8333, 1.0, 0.4698], ["N", 0.6667, 0.1667, 0.4698], ["N", 0.8333, 0.5, 0.4698], ["N", 0.0, 0.8333, 0.4698], ["N", 1.0, 0.3333, 0.4698], ["Ga", 0.1667, 0.6667, 0.4284], ["Ga", 0.3333, 1.0, 0.4284], ["Ga", 0.1667, 0.1667, 0.4284], ["Ga", 0.3333, 0.5, 0.4284], ["Ga", 0.5, 0.8333, 0.4284], ["Ga", 0.5, 0.3333, 0.4284], ["Ga", 0.6667, 0.6667, 0.4284], ["Ga", 0.8333, 1.0, 0.4284], ["Ga", 0.6667, 0.1667, 0.4284], ["Ga", 0.8333, 0.5, 0.4284], ["Ga", 0.0, 0.8333, 0.4284], ["Ga", 1.0, 0.3333, 0.4284], ["N", 0.0, 0.5, 0.4149], ["N", 0.1667, 0.8333, 0.4149], ["N", 0.0, 0.0, 0.4149], ["N", 0.1667, 0.3333, 0.4149], ["N", 0.3333, 0.6667, 0.4149], ["N", 0.3333, 0.1667, 0.4149], ["N", 0.5, 0.5, 0.4149], ["N", 0.6667, 0.8333, 0.4149], ["N", 0.5, 0.0, 0.4149], ["N", 0.6667, 0.3333, 0.4149], ["N", 0.8333, 0.6667, 0.4149], ["N", 0.8333, 0.1667, 0.4149], ["Ga", 0.0, 0.5, 0.3735], ["Ga", 0.1667, 0.8333, 0.3735], ["Ga", 0.0, 0.0, 0.3735], ["Ga", 0.1667, 0.3333, 0.3735], ["Ga", 0.3333, 0.6667, 0.3735], ["Ga", 0.3333, 0.1667, 0.3735], ["Ga", 0.5, 0.5, 0.3735], ["Ga", 0.6667, 0.8333, 0.3735], ["Ga", 0.5, 0.0, 0.3735], ["Ga", 0.6667, 0.3333, 0.3735], ["Ga", 0.8333, 0.6667, 0.3735], ["Ga", 0.8333, 0.1667, 0.3735], ["N", 0.1667, 0.6667, 0.36], ["N", 0.3333, 1.0, 0.36], ["N", 0.1667, 0.1667, 0.36], ["N", 0.3333, 0.5, 0.36], ["N", 0.5, 0.8333, 0.36], ["N", 0.5, 0.3333, 0.36], ["N", 0.6667, 0.6667, 0.36], ["N", 0.8333, 1.0, 0.36], ["N", 0.6667, 0.1667, 0.36], ["N", 0.8333, 0.5, 0.36], ["N", 0.0, 0.8333, 0.36], ["N", 1.0, 0.3333, 0.36], ["H", 0.3333, 1.0, 0.3384], ["H", 0.1667, 0.1667, 0.3384], ["H", 0.3333, 0.5, 0.3384], ["H", 0.5, 0.8333, 0.3384], ["H", 0.6667, 0.6667, 0.3384], ["H", 0.6667, 0.1667, 0.3384], ["H", 0.8333, 0.5, 0.3384], ["H", 0.0, 0.8333, 0.3384], ["H", 1.0, 0.3333, 0.3384], ["Ga", 0.0008, 0.5019, 0.0013], ["Ga", 0.1683, 0.8327, 0.0004], ["Ga", 0.0038, 0.0032, 1.0], ["Ga", 0.1708, 0.335, 0.9998], ["Ga", 0.3311, 0.6651, 0.0004], ["Ga", 0.3359, 0.1686, 1.0], ["Ga", 0.5015, 0.5014, 0.9999], ["Ga", 0.6738, 0.8374, 0.9969], ["Ga", 0.5016, 0.0027, 0.0005], ["Ga", 0.6701, 0.3334, 0.0007], ["Ga", 0.8336, 0.6659, 0.9999], ["Ga", 0.8335, 0.1656, 0.0007], ["N", 0.1676, 0.6675, 0.0148], ["N", 0.3336, 0.0006, 0.0139], ["N", 0.17, 0.1675, 0.0139], ["N", 0.3369, 0.5026, 0.0142], ["N", 0.5031, 0.8336, 0.0115], ["N", 0.5035, 0.3353, 0.0135], ["N", 0.6677, 0.6698, 0.0126], ["N", 0.8357, 0.0007, 0.0139], ["N", 0.6686, 0.1675, 0.0144], ["N", 0.8332, 0.4997, 0.0146], ["N", 0.001, 0.8339, 0.0128], ["N", 0.0008, 0.3336, 0.0131], ["Ga", 0.167, 0.667, 0.0553], ["Ga", 0.3333, 0.0002, 0.0548], ["Ga", 0.1672, 0.1667, 0.0547], ["Ga", 0.3339, 0.5003, 0.0549], ["Ga", 0.5011, 0.8332, 0.0538], ["Ga", 0.5004, 0.3337, 0.0547], ["Ga", 0.6667, 0.6676, 0.0541], ["Ga", 0.8333, 0.9995, 0.0546], ["Ga", 0.6671, 0.167, 0.0551], ["Ga", 0.8332, 0.5, 0.0552], ["Ga", 0.0002, 0.8335, 0.0544], ["Ga", 0.0002, 0.3332, 0.0545], ["N", 0.0, 0.5, 0.0684], ["N", 0.1667, 0.8333, 0.0684], ["N", 0.0, 0.0, 0.0684], ["N", 0.1667, 0.3333, 0.0684], ["N", 0.3333, 0.6667, 0.0684], ["N", 0.3333, 0.1667, 0.0684], ["N", 0.5, 0.5, 0.0684], ["N", 0.6667, 0.8333, 0.0684], ["N", 0.5, 0.0, 0.0684], ["N", 0.6667, 0.3333, 0.0684], ["N", 0.8333, 0.6667, 0.0684], ["N", 0.8333, 0.1667, 0.0684], ["Ga", 0.0, 0.5, 0.1098], ["Ga", 0.1667, 0.8333, 0.1098], ["Ga", 0.0, 0.0, 0.1098], ["Ga", 0.1667, 0.3333, 0.1098], ["Ga", 0.3333, 0.6667, 0.1098], ["Ga", 0.3333, 0.1667, 0.1098], ["Ga", 0.5, 0.5, 0.1098], ["Ga", 0.6667, 0.8333, 0.1098], ["Ga", 0.5, 0.0, 0.1098], ["Ga", 0.6667, 0.3333, 0.1098], ["Ga", 0.8333, 0.6667, 0.1098], ["Ga", 0.8333, 0.1667, 0.1098], ["N", 0.1667, 0.6667, 0.1233], ["N", 0.3333, 1.0, 0.1233], ["N", 0.1667, 0.1667, 0.1233], ["N", 0.3333, 0.5, 0.1233], ["N", 0.5, 0.8333, 0.1233], ["N", 0.5, 0.3333, 0.1233], ["N", 0.6667, 0.6667, 0.1233], ["N", 0.8333, 1.0, 0.1233], ["N", 0.6667, 0.1667, 0.1233], ["N", 0.8333, 0.5, 0.1233], ["N", 0.0, 0.8333, 0.1233], ["N", 1.0, 0.3333, 0.1233], ["Ga", 0.1667, 0.6667, 0.1647], ["Ga", 0.3333, 1.0, 0.1647], ["Ga", 0.1667, 0.1667, 0.1647], ["Ga", 0.3333, 0.5, 0.1647], ["Ga", 0.5, 0.8333, 0.1647], ["Ga", 0.5, 0.3333, 0.1647], ["Ga", 0.6667, 0.6667, 0.1647], ["Ga", 0.8333, 1.0, 0.1647], ["Ga", 0.6667, 0.1667, 0.1647], ["Ga", 0.8333, 0.5, 0.1647], ["Ga", 0.0, 0.8333, 0.1647], ["Ga", 1.0, 0.3333, 0.1647], ["N", 0.0, 0.5, 0.1782], ["N", 0.1667, 0.8333, 0.1782], ["N", 0.0, 0.0, 0.1782], ["N", 0.1667, 0.3333, 0.1782], ["N", 0.3333, 0.6667, 0.1782], ["N", 0.3333, 0.1667, 0.1782], ["N", 0.5, 0.5, 0.1782], ["N", 0.6667, 0.8333, 0.1782], ["N", 0.5, 0.0, 0.1782], ["N", 0.6667, 0.3333, 0.1782], ["N", 0.8333, 0.6667, 0.1782], ["N", 0.8333, 0.1667, 0.1782], ["Ga", 0.0, 0.5, 0.2196], ["Ga", 0.1667, 0.8333, 0.2196], ["Ga", 0.0, 0.0, 0.2196], ["Ga", 0.1667, 0.3333, 0.2196], ["Ga", 0.3333, 0.6667, 0.2196], ["Ga", 0.3333, 0.1667, 0.2196], ["Ga", 0.5, 0.5, 0.2196], ["Ga", 0.6667, 0.8333, 0.2196], ["Ga", 0.5, 0.0, 0.2196], ["Ga", 0.6667, 0.3333, 0.2196], ["Ga", 0.8333, 0.6667, 0.2196], ["Ga", 0.8333, 0.1667, 0.2196], ["N", 0.1667, 0.6667, 0.2331], ["N", 0.3333, 1.0, 0.2331], ["N", 0.1667, 0.1667, 0.2331], ["N", 0.3333, 0.5, 0.2331], ["N", 0.5, 0.8333, 0.2331], ["N", 0.5, 0.3333, 0.2331], ["N", 0.6667, 0.6667, 0.2331], ["N", 0.8333, 1.0, 0.2331], ["N", 0.6667, 0.1667, 0.2331], ["N", 0.8333, 0.5, 0.2331], ["N", 0.0, 0.8333, 0.2331], ["N", 1.0, 0.3333, 0.2331], ["H", 0.3333, 1.0, 0.2547], ["H", 0.1667, 0.1667, 0.2547], ["H", 0.3333, 0.5, 0.2547], ["H", 0.5, 0.8333, 0.2547], ["H", 0.6667, 0.6667, 0.2547], ["H", 0.6667, 0.1667, 0.2547], ["H", 0.8333, 0.5, 0.2547], ["H", 0.0, 0.8333, 0.2547], ["H", 1.0, 0.3333, 0.2547], ["O", 0.1392, 0.499, 0.8159], ["O", 0.427, 0.6409, 0.9133], ["O", 0.6669, 0.9942, 0.6751], ["Ta", 0.6318, 0.869, 0.7986], ["Sn", 0.1925, 0.1775, 0.899], ["Ta", 0.6748, 0.1512, 0.9336], ["O", 0.1665, 0.5205, 0.6742], ["O", 0.2968, 0.3653, 0.6853], ["Sn", 0.9763, 0.8945, 0.7117], ["O", 0.6723, 0.5392, 0.683], ["O", 0.7208, 0.9629, 0.832], ["O", 0.8554, 0.947, 0.7804], ["Sn", 0.3338, 0.5093, 0.6569], ["Sn", 0.3162, 0.482, 0.9383], ["O", 0.0138, 0.2424, 0.79], ["O", 0.7181, 0.8648, 0.9586], ["O", 0.8061, 0.6473, 0.6331], ["Ta", 0.0743, 0.719, 0.7519], ["O", 0.5474, 0.3053, 0.8375], ["O", 0.5699, 0.9588, 0.9197], ["O", 0.8185, 0.6349, 0.9621], ["O", 0.2975, 0.8083, 0.916], ["O", 0.8016, 0.1201, 0.9089], ["O", 0.1732, 0.3517, 0.8776], ["Sn", 0.979, 0.5281, 0.8316], ["O", 0.4837, 0.1025, 0.7676], ["O", 0.9965, 0.6401, 0.9154], ["Sn", 0.6777, 0.4172, 0.808], ["Sn", 0.498, 0.855, 0.6549], ["Sn", 0.1125, 0.4367, 0.7742], ["O", 0.9746, 0.2098, 0.6815], ["O", 0.9976, 0.0044, 0.6343], ["O", 0.4989, 0.6868, 0.6754], ["O", 0.8237, 0.3663, 0.811], ["O", 0.2902, 0.6323, 0.9621], ["O", 0.8047, 0.141, 0.9616], ["Sn", 0.3461, 0.1867, 0.8337], ["Ta", 0.1699, 0.0058, 0.6535], ["Sn", 0.0003, 0.36, 0.6542], ["O", 0.3128, 0.8049, 0.6749], ["O", 0.3151, 0.4994, 0.7727], ["O", 0.68, 0.3326, 0.9606], ["Ta", 0.8253, 0.9631, 0.8647], ["O", 0.3256, 0.0546, 0.6791], ["Sn", 0.5076, 0.3365, 0.9378], ["O", 0.0508, 0.3161, 0.7388], ["O", 0.1895, 0.9537, 0.7347], ["O", 0.8394, 0.6073, 0.8175], ["O", 0.1153, 0.726, 0.8363], ["O", 0.0125, 0.5409, 0.7671], ["O", 0.502, 0.522, 0.6334], ["O", 0.0031, 0.019, 0.9613], ["O", 0.8659, 0.1847, 0.6312], ["Ta", 0.1528, 0.6511, 0.9362], ["O", 0.9183, 0.7292, 0.7358], ["O", 0.9716, 0.4278, 0.867], ["O", 0.9871, 0.061, 0.7328], ["Ta", 0.2949, 0.9164, 0.7053], ["O", 0.8829, 0.9301, 0.9033], ["O", 0.916, 0.891, 0.8427], ["O", 0.4862, 0.4842, 0.9607], ["O", 0.4798, 0.9834, 0.6295], ["O", 0.1322, 0.4856, 0.9181], ["Ta", 0.4754, 0.8096, 0.8944], ["O", 0.1953, 0.1248, 0.8595], ["Sn", 0.8816, 0.804, 0.805], ["O", 0.2775, 0.1684, 0.792], ["Ta", 0.8965, 0.119, 0.7624], ["Sn", 0.7599, 0.4718, 0.6568], ["O", 0.836, 0.3423, 0.9192], ["O", 0.9286, 0.1595, 0.8652], ["O", 0.3279, 0.9991, 0.8205], ["O", 0.4492, 0.8091, 0.8095], ["O", 0.1532, 0.7104, 0.7168], ["O", 0.4383, 0.9239, 0.8687], ["Ta", 0.9749, 0.3051, 0.8947], ["Ta", 0.8652, 0.0073, 0.9374], ["O", 0.3581, 0.1701, 0.9611], ["O", 0.1499, 0.8396, 0.6327], ["O", 0.9162, 0.4771, 0.6783], ["O", 0.6737, 0.4761, 0.9152], ["O", 0.5569, 0.4218, 0.7775], ["Sn", 0.3355, 0.9957, 0.9371], ["O", 0.8245, 0.8547, 0.6821], ["O", 0.6404, 0.8316, 0.8783], ["O", 0.7726, 0.139, 0.7348], ["O", 0.9965, 0.5324, 0.9632], ["O", 0.6869, 0.8447, 0.632], ["O", 0.0757, 0.8258, 0.6815], ["O", 0.0572, 0.8443, 0.7842], ["O", 0.2071, 0.0182, 0.9121], ["Sn", 0.1066, 0.6647, 0.6668], ["O", 0.4747, 0.982, 0.7168], ["O", 0.3574, 0.6767, 0.6306], ["O", 0.2915, 0.2786, 0.7414], ["O", 0.3397, 0.6625, 0.8593], ["O", 0.3401, 0.3784, 0.821], ["Sn", 0.3201, 0.82, 0.8372], ["O", 0.1679, 0.3681, 0.631], ["Ta", 0.8333, 0.518, 0.9358], ["Sn", 0.1406, 0.2458, 0.7101], ["Sn", 0.2584, 0.4705, 0.8449], ["O", 0.1926, 0.8282, 0.9617], ["O", 0.2878, 0.1415, 0.6289], ["Sn", 0.8458, 0.027, 0.6596], ["O", 0.6773, 0.3176, 0.6311], ["O", 0.5195, 0.1738, 0.9177], ["O", 0.5634, 0.8558, 0.7578], ["O", 0.7188, 0.0734, 0.7844], ["O", 0.2588, 0.8108, 0.7682], ["O", 0.6703, 0.7202, 0.8022], ["O", 0.362, 0.3484, 0.9136], ["Sn", 0.6684, 0.6849, 0.6594], ["Sn", 0.2789, 0.9937, 0.7788], ["O", 0.0439, 0.1966, 0.9182], ["Ta", 0.3642, 0.3601, 0.7756], ["Ta", 0.5921, 0.0324, 0.7503], ["O", 0.0994, 0.065, 0.6863], ["O", 0.1829, 0.3331, 0.9624], ["O", 0.5093, 0.0369, 0.9624], ["O", 0.0095, 0.5239, 0.63]]}, "structure_after_r2scan": {"lattice_angstrom": [[9.567, 5.524, 0.0], [-9.567, 5.524, 0.0], [0.0, 0.0, 47.308]], "sites_fractional": [["Ga", 0.0036, 0.5063, 0.5909], ["Ga", 0.1687, 0.8359, 0.593], ["Ga", 0.9987, 0.002, 0.594], ["Ga", 0.1659, 0.3359, 0.5925], ["Ga", 0.3366, 0.6683, 0.5922], ["Ga", 0.3314, 0.1666, 0.5917], ["Ga", 0.4989, 0.5014, 0.5941], ["Ga", 0.668, 0.8336, 0.5921], ["Ga", 0.499, 0.9987, 0.5926], ["Ga", 0.6667, 0.3311, 0.593], ["Ga", 0.8314, 0.6649, 0.5939], ["Ga", 0.8331, 0.1694, 0.5922], ["N", 0.1713, 0.6722, 0.5791], ["N", 0.3327, 0.0011, 0.5788], ["N", 0.1632, 0.1679, 0.5794], ["N", 0.3339, 0.4998, 0.5792], ["N", 0.503, 0.8333, 0.5787], ["N", 0.4999, 0.3348, 0.5804], ["N", 0.6665, 0.6659, 0.5798], ["N", 0.8341, 0.0018, 0.5797], ["N", 0.6662, 0.1658, 0.5791], ["N", 0.833, 0.5011, 0.5794], ["N", 0.9979, 0.8336, 0.5806], ["N", 0.9997, 0.3365, 0.579], ["Ga", 0.1679, 0.6681, 0.5379], ["Ga", 0.3333, 0.9999, 0.538], ["Ga", 0.1657, 0.1667, 0.5383], ["Ga", 0.3337, 0.5, 0.5382], ["Ga", 0.5005, 0.8335, 0.538], ["Ga", 0.5001, 0.3339, 0.5386], ["Ga", 0.6666, 0.6663, 0.5384], ["Ga", 0.8337, 0.0003, 0.5383], ["Ga", 0.6665, 0.1664, 0.5381], ["Ga", 0.8329, 0.5004, 0.5382], ["Ga", 0.9995, 0.8333, 0.5388], ["Ga", 0.0001, 0.3336, 0.5379], ["N", 0.0, 0.5, 0.5247], ["N", 0.1667, 0.8333, 0.5247], ["N", 0.0, 0.0, 0.5247], ["N", 0.1667, 0.3333, 0.5247], ["N", 0.3333, 0.6667, 0.5247], ["N", 0.3333, 0.1667, 0.5247], ["N", 0.5, 0.5, 0.5247], ["N", 0.6667, 0.8333, 0.5247], ["N", 0.5, 0.0, 0.5247], ["N", 0.6667, 0.3333, 0.5247], ["N", 0.8333, 0.6667, 0.5247], ["N", 0.8333, 0.1667, 0.5247], ["Ga", 0.0, 0.5, 0.4833], ["Ga", 0.1667, 0.8333, 0.4833], ["Ga", 0.0, 0.0, 0.4833], ["Ga", 0.1667, 0.3333, 0.4833], ["Ga", 0.3333, 0.6667, 0.4833], ["Ga", 0.3333, 0.1667, 0.4833], ["Ga", 0.5, 0.5, 0.4833], ["Ga", 0.6667, 0.8333, 0.4833], ["Ga", 0.5, 0.0, 0.4833], ["Ga", 0.6667, 0.3333, 0.4833], ["Ga", 0.8333, 0.6667, 0.4833], ["Ga", 0.8333, 0.1667, 0.4833], ["N", 0.1667, 0.6667, 0.4698], ["N", 0.3333, 1.0, 0.4698], ["N", 0.1667, 0.1667, 0.4698], ["N", 0.3333, 0.5, 0.4698], ["N", 0.5, 0.8333, 0.4698], ["N", 0.5, 0.3333, 0.4698], ["N", 0.6667, 0.6667, 0.4698], ["N", 0.8333, 1.0, 0.4698], ["N", 0.6667, 0.1667, 0.4698], ["N", 0.8333, 0.5, 0.4698], ["N", 0.0, 0.8333, 0.4698], ["N", 1.0, 0.3333, 0.4698], ["Ga", 0.1667, 0.6667, 0.4284], ["Ga", 0.3333, 1.0, 0.4284], ["Ga", 0.1667, 0.1667, 0.4284], ["Ga", 0.3333, 0.5, 0.4284], ["Ga", 0.5, 0.8333, 0.4284], ["Ga", 0.5, 0.3333, 0.4284], ["Ga", 0.6667, 0.6667, 0.4284], ["Ga", 0.8333, 1.0, 0.4284], ["Ga", 0.6667, 0.1667, 0.4284], ["Ga", 0.8333, 0.5, 0.4284], ["Ga", 0.0, 0.8333, 0.4284], ["Ga", 1.0, 0.3333, 0.4284], ["N", 0.0, 0.5, 0.4149], ["N", 0.1667, 0.8333, 0.4149], ["N", 0.0, 0.0, 0.4149], ["N", 0.1667, 0.3333, 0.4149], ["N", 0.3333, 0.6667, 0.4149], ["N", 0.3333, 0.1667, 0.4149], ["N", 0.5, 0.5, 0.4149], ["N", 0.6667, 0.8333, 0.4149], ["N", 0.5, 0.0, 0.4149], ["N", 0.6667, 0.3333, 0.4149], ["N", 0.8333, 0.6667, 0.4149], ["N", 0.8333, 0.1667, 0.4149], ["Ga", 0.0, 0.5, 0.3735], ["Ga", 0.1667, 0.8333, 0.3735], ["Ga", 0.0, 0.0, 0.3735], ["Ga", 0.1667, 0.3333, 0.3735], ["Ga", 0.3333, 0.6667, 0.3735], ["Ga", 0.3333, 0.1667, 0.3735], ["Ga", 0.5, 0.5, 0.3735], ["Ga", 0.6667, 0.8333, 0.3735], ["Ga", 0.5, 0.0, 0.3735], ["Ga", 0.6667, 0.3333, 0.3735], ["Ga", 0.8333, 0.6667, 0.3735], ["Ga", 0.8333, 0.1667, 0.3735], ["N", 0.1667, 0.6667, 0.36], ["N", 0.3333, 1.0, 0.36], ["N", 0.1667, 0.1667, 0.36], ["N", 0.3333, 0.5, 0.36], ["N", 0.5, 0.8333, 0.36], ["N", 0.5, 0.3333, 0.36], ["N", 0.6667, 0.6667, 0.36], ["N", 0.8333, 1.0, 0.36], ["N", 0.6667, 0.1667, 0.36], ["N", 0.8333, 0.5, 0.36], ["N", 0.0, 0.8333, 0.36], ["N", 1.0, 0.3333, 0.36], ["H", 0.3333, 1.0, 0.3384], ["H", 0.1667, 0.1667, 0.3384], ["H", 0.3333, 0.5, 0.3384], ["H", 0.5, 0.8333, 0.3384], ["H", 0.6667, 0.6667, 0.3384], ["H", 0.6667, 0.1667, 0.3384], ["H", 0.8333, 0.5, 0.3384], ["H", 0.0, 0.8333, 0.3384], ["H", 1.0, 0.3333, 0.3384], ["Ga", 0.9989, 0.5002, 0.0016], ["Ga", 0.1666, 0.8305, 0.0007], ["Ga", 0.0021, 0.0013, 0.0004], ["Ga", 0.169, 0.3331, 0.0002], ["Ga", 0.3292, 0.6629, 0.0005], ["Ga", 0.334, 0.1663, 0.0004], ["Ga", 0.4993, 0.4991, 0.0], ["Ga", 0.6713, 0.8347, 0.9975], ["Ga", 0.4999, 0.0009, 0.0008], ["Ga", 0.6685, 0.3317, 0.001], ["Ga", 0.8318, 0.6639, 0.0001], ["Ga", 0.8315, 0.1635, 0.0008], ["N", 0.166, 0.6655, 0.0148], ["N", 0.3321, 0.9985, 0.014], ["N", 0.1683, 0.1657, 0.014], ["N", 0.3353, 0.5008, 0.0143], ["N", 0.5012, 0.8317, 0.0116], ["N", 0.5019, 0.3335, 0.0135], ["N", 0.666, 0.6674, 0.0127], ["N", 0.8339, 0.999, 0.0139], ["N", 0.6672, 0.1659, 0.0144], ["N", 0.8318, 0.4983, 0.0147], ["N", 0.9995, 0.8319, 0.0128], ["N", 0.9989, 0.3318, 0.013], ["Ga", 0.1668, 0.6668, 0.0554], ["Ga", 0.3331, 0.9999, 0.0549], ["Ga", 0.1669, 0.1665, 0.0549], ["Ga", 0.3337, 0.5002, 0.055], ["Ga", 0.5007, 0.8329, 0.0539], ["Ga", 0.5003, 0.3336, 0.0548], ["Ga", 0.6664, 0.6672, 0.0542], ["Ga", 0.8331, 0.9995, 0.0548], ["Ga", 0.6669, 0.1668, 0.0552], ["Ga", 0.833, 0.4999, 0.0553], ["Ga", 0.9999, 0.8332, 0.0545], ["Ga", 0.9999, 0.333, 0.0546], ["N", 0.0, 0.5, 0.0684], ["N", 0.1667, 0.8333, 0.0684], ["N", 0.0, 0.0, 0.0684], ["N", 0.1667, 0.3333, 0.0684], ["N", 0.3333, 0.6667, 0.0684], ["N", 0.3333, 0.1667, 0.0684], ["N", 0.5, 0.5, 0.0684], ["N", 0.6667, 0.8333, 0.0684], ["N", 0.5, 0.0, 0.0684], ["N", 0.6667, 0.3333, 0.0684], ["N", 0.8333, 0.6667, 0.0684], ["N", 0.8333, 0.1667, 0.0684], ["Ga", 0.0, 0.5, 0.1098], ["Ga", 0.1667, 0.8333, 0.1098], ["Ga", 0.0, 0.0, 0.1098], ["Ga", 0.1667, 0.3333, 0.1098], ["Ga", 0.3333, 0.6667, 0.1098], ["Ga", 0.3333, 0.1667, 0.1098], ["Ga", 0.5, 0.5, 0.1098], ["Ga", 0.6667, 0.8333, 0.1098], ["Ga", 0.5, 0.0, 0.1098], ["Ga", 0.6667, 0.3333, 0.1098], ["Ga", 0.8333, 0.6667, 0.1098], ["Ga", 0.8333, 0.1667, 0.1098], ["N", 0.1667, 0.6667, 0.1233], ["N", 0.3333, 1.0, 0.1233], ["N", 0.1667, 0.1667, 0.1233], ["N", 0.3333, 0.5, 0.1233], ["N", 0.5, 0.8333, 0.1233], ["N", 0.5, 0.3333, 0.1233], ["N", 0.6667, 0.6667, 0.1233], ["N", 0.8333, 1.0, 0.1233], ["N", 0.6667, 0.1667, 0.1233], ["N", 0.8333, 0.5, 0.1233], ["N", 0.0, 0.8333, 0.1233], ["N", 1.0, 0.3333, 0.1233], ["Ga", 0.1667, 0.6667, 0.1647], ["Ga", 0.3333, 1.0, 0.1647], ["Ga", 0.1667, 0.1667, 0.1647], ["Ga", 0.3333, 0.5, 0.1647], ["Ga", 0.5, 0.8333, 0.1647], ["Ga", 0.5, 0.3333, 0.1647], ["Ga", 0.6667, 0.6667, 0.1647], ["Ga", 0.8333, 1.0, 0.1647], ["Ga", 0.6667, 0.1667, 0.1647], ["Ga", 0.8333, 0.5, 0.1647], ["Ga", 0.0, 0.8333, 0.1647], ["Ga", 1.0, 0.3333, 0.1647], ["N", 0.0, 0.5, 0.1782], ["N", 0.1667, 0.8333, 0.1782], ["N", 0.0, 0.0, 0.1782], ["N", 0.1667, 0.3333, 0.1782], ["N", 0.3333, 0.6667, 0.1782], ["N", 0.3333, 0.1667, 0.1782], ["N", 0.5, 0.5, 0.1782], ["N", 0.6667, 0.8333, 0.1782], ["N", 0.5, 0.0, 0.1782], ["N", 0.6667, 0.3333, 0.1782], ["N", 0.8333, 0.6667, 0.1782], ["N", 0.8333, 0.1667, 0.1782], ["Ga", 0.0, 0.5, 0.2196], ["Ga", 0.1667, 0.8333, 0.2196], ["Ga", 0.0, 0.0, 0.2196], ["Ga", 0.1667, 0.3333, 0.2196], ["Ga", 0.3333, 0.6667, 0.2196], ["Ga", 0.3333, 0.1667, 0.2196], ["Ga", 0.5, 0.5, 0.2196], ["Ga", 0.6667, 0.8333, 0.2196], ["Ga", 0.5, 0.0, 0.2196], ["Ga", 0.6667, 0.3333, 0.2196], ["Ga", 0.8333, 0.6667, 0.2196], ["Ga", 0.8333, 0.1667, 0.2196], ["N", 0.1667, 0.6667, 0.2331], ["N", 0.3333, 1.0, 0.2331], ["N", 0.1667, 0.1667, 0.2331], ["N", 0.3333, 0.5, 0.2331], ["N", 0.5, 0.8333, 0.2331], ["N", 0.5, 0.3333, 0.2331], ["N", 0.6667, 0.6667, 0.2331], ["N", 0.8333, 1.0, 0.2331], ["N", 0.6667, 0.1667, 0.2331], ["N", 0.8333, 0.5, 0.2331], ["N", 0.0, 0.8333, 0.2331], ["N", 1.0, 0.3333, 0.2331], ["H", 0.3333, 1.0, 0.2547], ["H", 0.1667, 0.1667, 0.2547], ["H", 0.3333, 0.5, 0.2547], ["H", 0.5, 0.8333, 0.2547], ["H", 0.6667, 0.6667, 0.2547], ["H", 0.6667, 0.1667, 0.2547], ["H", 0.8333, 0.5, 0.2547], ["H", 0.0, 0.8333, 0.2547], ["H", 1.0, 0.3333, 0.2547], ["O", 0.1256, 0.4801, 0.8156], ["O", 0.421, 0.6341, 0.9133], ["O", 0.6627, 0.9863, 0.6756], ["Ta", 0.6221, 0.8534, 0.7991], ["Sn", 0.1845, 0.169, 0.8994], ["Ta", 0.6697, 0.1451, 0.9336], ["O", 0.1613, 0.511, 0.6748], ["O", 0.2921, 0.3573, 0.6857], ["Sn", 0.9696, 0.881, 0.7113], ["O", 0.6655, 0.5303, 0.6835], ["O", 0.7132, 0.9497, 0.8319], ["O", 0.8435, 0.9287, 0.7807], ["Sn", 0.3298, 0.5018, 0.6572], ["Sn", 0.3098, 0.4752, 0.9383], ["O", 0.0043, 0.2257, 0.7895], ["O", 0.7109, 0.8588, 0.9588], ["O", 0.8014, 0.6383, 0.6335], ["Ta", 0.0634, 0.7012, 0.7517], ["O", 0.533, 0.2865, 0.8373], ["O", 0.5643, 0.9529, 0.9193], ["O", 0.8148, 0.6312, 0.9622], ["O", 0.2934, 0.8028, 0.9165], ["O", 0.7954, 0.1134, 0.9089], ["O", 0.1661, 0.342, 0.8781], ["Sn", 0.9669, 0.5109, 0.8313], ["O", 0.4725, 0.0825, 0.7684], ["O", 0.9915, 0.634, 0.9154], ["Sn", 0.6654, 0.3991, 0.8082], ["Sn", 0.4943, 0.8471, 0.6549], ["Sn", 0.1024, 0.4198, 0.7737], ["O", 0.9698, 0.1996, 0.6813], ["O", 0.9942, 0.9978, 0.6344], ["O", 0.4952, 0.6784, 0.6758], ["O", 0.8115, 0.3489, 0.8108], ["O", 0.2847, 0.6255, 0.9623], ["O", 0.7998, 0.1347, 0.9617], ["Sn", 0.3312, 0.17, 0.8333], ["Ta", 0.1662, 0.9982, 0.653], ["Sn", 0.9973, 0.3513, 0.6541], ["O", 0.3071, 0.7942, 0.6747], ["O", 0.3044, 0.4823, 0.7724], ["O", 0.6762, 0.3288, 0.9609], ["Ta", 0.8197, 0.9522, 0.8648], ["O", 0.3186, 0.0433, 0.6795], ["Sn", 0.5018, 0.3308, 0.9381], ["O", 0.0431, 0.3004, 0.7384], ["O", 0.1829, 0.9392, 0.7351], ["O", 0.8262, 0.5897, 0.818], ["O", 0.1029, 0.7084, 0.836], ["O", 0.0003, 0.5219, 0.7665], ["O", 0.4981, 0.5153, 0.6335], ["O", 0.9963, 0.0117, 0.9617], ["O", 0.8619, 0.1776, 0.6312], ["Ta", 0.1476, 0.6447, 0.9362], ["O", 0.9104, 0.715, 0.735], ["O", 0.9611, 0.4156, 0.8671], ["O", 0.9783, 0.0438, 0.7331], ["Ta", 0.288, 0.9035, 0.7052], ["O", 0.8773, 0.9238, 0.9034], ["O", 0.9082, 0.8765, 0.8429], ["O", 0.4802, 0.4784, 0.9608], ["O", 0.4797, 0.9782, 0.6299], ["O", 0.1256, 0.4769, 0.9185], ["Ta", 0.4692, 0.8024, 0.8944], ["O", 0.1856, 0.1128, 0.86], ["Sn", 0.8705, 0.7873, 0.8054], ["O", 0.2645, 0.1516, 0.7916], ["Ta", 0.8868, 0.1011, 0.7621], ["Sn", 0.7504, 0.4608, 0.6574], ["O", 0.8302, 0.3355, 0.9194], ["O", 0.923, 0.1478, 0.8655], ["O", 0.3111, 0.9815, 0.8207], ["O", 0.4398, 0.7949, 0.8101], ["O", 0.1478, 0.6981, 0.7169], ["O", 0.4273, 0.9113, 0.8683], ["Ta", 0.9668, 0.2956, 0.8952], ["Ta", 0.8587, 0.9996, 0.9379], ["O", 0.3545, 0.1644, 0.9615], ["O", 0.1479, 0.8346, 0.6324], ["O", 0.9101, 0.467, 0.6777], ["O", 0.6676, 0.4693, 0.9154], ["O", 0.5466, 0.4041, 0.7773], ["Sn", 0.3311, 0.9902, 0.9375], ["O", 0.8187, 0.8453, 0.682], ["O", 0.6337, 0.8229, 0.8785], ["O", 0.7642, 0.1235, 0.7348], ["O", 0.991, 0.5271, 0.9632], ["O", 0.6836, 0.8385, 0.6322], ["O", 0.0698, 0.814, 0.6812], ["O", 0.0435, 0.8265, 0.7839], ["O", 0.201, 0.012, 0.9131], ["Sn", 0.1014, 0.6546, 0.6661], ["O", 0.4671, 0.9664, 0.7168], ["O", 0.3537, 0.6695, 0.6308], ["O", 0.2832, 0.2617, 0.741], ["O", 0.3278, 0.6474, 0.8592], ["O", 0.3271, 0.3619, 0.8208], ["Sn", 0.3075, 0.8038, 0.8373], ["O", 0.1653, 0.3601, 0.6313], ["Ta", 0.8279, 0.5134, 0.9359], ["Sn", 0.1347, 0.233, 0.7098], ["Sn", 0.2472, 0.4558, 0.8446], ["O", 0.1886, 0.8228, 0.9619], ["O", 0.2859, 0.1365, 0.6293], ["Sn", 0.84, 0.0181, 0.6593], ["O", 0.6741, 0.3105, 0.6311], ["O", 0.5139, 0.1677, 0.9182], ["O", 0.5528, 0.8394, 0.758], ["O", 0.7097, 0.0571, 0.7845], ["O", 0.2435, 0.7897, 0.7696], ["O", 0.6595, 0.7038, 0.803], ["O", 0.3546, 0.3398, 0.9139], ["Sn", 0.6636, 0.6763, 0.6592], ["Sn", 0.2663, 0.9757, 0.7788], ["O", 0.0364, 0.1889, 0.9187], ["Ta", 0.354, 0.3433, 0.7752], ["Ta", 0.5829, 0.0159, 0.7505], ["O", 0.095, 0.0536, 0.6867], ["O", 0.1783, 0.3276, 0.9627], ["O", 0.5058, 0.0305, 0.9625], ["O", 0.0147, 0.5199, 0.63]]}, "definitions": "The barrier for holes is the channel's valence edge less the insulator's, and that for electrons is the insulator's conduction edge less the channel's. By our own rule, the glass's valence edge passes over one filled level for every 20 anions, which in oxides usually puts it 0.2 to 0.7 eV under the highest, and with nitrogen can put it further. Its conduction edge passes over up to as many empty levels that are spread over fewer than ten atoms.", "run_times": ["r²SCAN and HSE06 on the channel's crystal (4 atoms): 11 s on 16 vCPUs (Intel Xeon).", "melt, quench and vibrations of the glass with PET-MAD, 6 runs (112 atoms): 1,865 to 2,452 s each on 4 vCPUs (AMD EPYC).", "r²SCAN relaxation of the glass in the DFT code, 6 runs (112 atoms): 153 to 952 s each on 16 vCPUs (AMD EPYC, Intel Xeon).", "levels of the glass in the DFT code, once with HSE06 and twice with dielectric-dependent PBE0, 6 runs (112 atoms): 381 to 1,181 s each on 16 vCPUs (AMD EPYC, Intel Xeon).", "melt and quench of the insulator on the channel with PET-MAD, 10 runs (289 atoms): 786 to 1,802 s each on 16 vCPUs (AMD EPYC, Intel Xeon).", "r²SCAN relaxation of the stack in the DFT code, 10 runs (379 atoms): 416 to 886 s each on 16 vCPUs (AMD EPYC, Intel Xeon)."]}